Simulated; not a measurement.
{"material": "amorphous Ga₂Sn₂O₇ on monolayer WSe₂", "family": "amorphous insulators on monolayer channels", "design": {"channel": "WSe2", "host": "Ga", "guest": "Sn", "share": 0.5, "nitrogen": 0}, "what": "one periodic stack of amorphous Ga₂Sn₂O₇ and monolayer WSe₂, with two interfaces", "formula": "Ga24Sn24W12H8O88Se24", "method": "A stack is periodic, with one perfect trigonal prismatic sheet of 12 formula units between the two faces of a film of the insulator. The film was melted and quenched alone by the learned potential PET-MAD, with every mass set to 25 u, and four hydrogens on each face, which extra anions balance (two H₂O in an oxide). Restraints kept it within 21 Å, the anions apart, and each hydrogen on an anion near its face. That potential, with D3's dispersion, laid the sheet on the film and set the stack's height. Then r²SCAN+rVV10 relaxed its atoms for up to about eight steps at Γ, and r²SCAN at one other k-point lined up the sheet and the film's middle by the potentials at their atoms. The insulator's edges are medians over 6 cells of the glass alone, which PET-MAD quenched and r²SCAN relaxed. They are from PBE0 with 1/ε∞ of exact exchange, in one snapshot of PET-MAD's zero-point and 300 K vibrations. The sheet is cut from the 2H crystal, as r²SCAN+rVV10 relaxes that. Its edges are the free sheet's in HSE06, each moved as spin–orbit coupling moves r²SCAN's. The code is our DFT code, but for the crystal, the spin–orbit shifts and the glass's ε∞, which are VASP's.", "check_against_measurements": {"summary": "This method failed its check, against 20 barriers for holes by photoemission on MoS₂ and WS₂ of one or more layers. A change of insulator was 1.31 eV off (root mean square), where 0.5 was allowed and predicting no change gives 1.28. The values were 1.0 eV off, and the worst, one each of TiO₂ and ZnO, 2.5 eV. Three changes of channel on silica were 0.95 eV off, against 0.57. Six conduction edges by internal photoemission were from 0.4 eV too low to 1.4 eV too high. These figures are from before hydrogen was tethered to the anions in the melt. The channel's gap, which the barrier for electrons subtracts, is unchecked, as are the density, the permittivity and the bonds.", "properties": {}}, "caveats": ["The barriers rest on the dipoles of the film's faces, which the potential and the assumed amount of hydrogen set, and the standard errors leave that out. The potential feels no long-range field, and nothing keeps a film unpolarised. So a stack's barriers are for the film's middle, between faces whose own can differ by 2 eV. An insulator that is grown on a sheet may meet it quite differently, and its screening of the sheet's gap isn't included.", "A stack has a gap if r²SCAN gives it over 0.3 eV at its one k-point. The others are averaged in, and the mean is unsound if they are the majority.", "By our own rule, a cell is partly crystallised if its cations' strongest Bragg peak is over half a perfect crystal's. Glassy ones have 0.15 to 0.4 of it, and some lie between.", "The hybrid's gaps of these glasses can miss those of real films by about 2 eV either way. Silica's is 9.9 eV against a measured 8.9 (Afanas'ev and Stesmans, 2000).", "The quick quench leaves defects in some films, such as molecules of water, or silicon with under four anions."], "this_stack": {"electron_barrier_ev": -1.557, "hole_barrier_ev": 3.171, "r2scan_gap_at_one_k_point_ev": 0.713}, "mean_of_all_stacks": {"electron_barrier_ev": -1.832, "hole_barrier_ev": 3.447, "percent_with_a_gap": 56.25}, "partly_crystallised": false, "strongest_bragg_peak_of_the_cations": 0.223, "closest_pair_across_without_hydrogen": {"atoms": "Se–O", "angstrom": 2.87}, "hydrogens_on_no_anion": 0, "oxygens_with_two_or_more_hydrogens": 0, "quench_ps": 15.6, "structure_from_learned_potential": {"lattice_angstrom": [[11.424, 0.0, 0.0], [-5.712, 9.894, 0.0], [0.0, 0.0, 25.801]], "sites_fractional": [["W", 0.1547, 0.6722, 0.0625], ["Se", 0.8216, 0.3364, 0.9978], ["Se", 0.8218, 0.3376, 0.1271], ["W", 0.3227, 0.0044, 0.0627], ["Se", 0.988, 0.6701, 0.9976], ["Se", 0.9869, 0.6696, 0.1266], ["W", 0.1548, 0.1712, 0.0628], ["Se", 0.8212, 0.837, 0.9981], ["Se", 0.8197, 0.8353, 0.126], ["W", 0.3223, 0.5041, 0.0631], ["Se", 0.9883, 0.1704, 0.9983], ["Se", 0.987, 0.1704, 0.1266], ["W", 0.4886, 0.8376, 0.0627], ["Se", 0.1563, 0.5056, 0.9993], ["Se", 0.1543, 0.5054, 0.1264], ["W", 0.488, 0.3369, 0.0629], ["Se", 0.1552, 0.0042, 0.9984], ["Se", 0.1545, 0.003, 0.1263], ["W", 0.6536, 0.6691, 0.0621], ["Se", 0.3212, 0.3373, 0.9983], ["Se", 0.3211, 0.3371, 0.1275], ["W", 0.8208, 0.0036, 0.0626], ["Se", 0.4872, 0.67, 0.9982], ["Se", 0.4889, 0.6711, 0.1272], ["W", 0.6549, 0.1707, 0.0629], ["Se", 0.3224, 0.8379, 0.998], ["Se", 0.3219, 0.8377, 0.1268], ["W", 0.8211, 0.5032, 0.0622], ["Se", 0.4888, 0.171, 0.9983], ["Se", 0.4884, 0.1704, 0.1276], ["W", 0.9873, 0.8358, 0.0623], ["Se", 0.6538, 0.5025, 0.9979], ["Se", 0.6553, 0.5042, 0.1272], ["W", 0.9877, 0.3372, 0.0626], ["Se", 0.6551, 0.0042, 0.9982], ["Se", 0.6551, 0.004, 0.1275], ["O", 0.1861, 0.3553, 0.5125], ["O", 0.8075, 0.2106, 0.25], ["O", 0.4956, 0.6737, 0.3207], ["O", 0.2109, 0.0937, 0.5685], ["Ga", 0.7849, 0.3455, 0.6239], ["O", 0.4852, 0.8214, 0.4937], ["O", 0.1853, 0.2244, 0.6672], ["Sn", 0.2329, 0.2058, 0.7449], ["O", 0.4098, 0.8058, 0.6103], ["O", 0.6849, 0.4825, 0.7027], ["Ga", 0.6214, 0.7798, 0.656], ["O", 0.419, 0.0774, 0.6033], ["O", 0.4219, 0.0482, 0.5066], ["Ga", 0.1178, 0.405, 0.5679], ["O", 0.651, 0.8124, 0.586], ["Sn", 0.5325, 0.0099, 0.635], ["O", 0.9093, 0.254, 0.4961], ["O", 0.9656, 0.7533, 0.7029], ["O", 0.9808, 0.1615, 0.3192], ["O", 0.6555, 0.8175, 0.8843], ["Ga", 0.3338, 0.1625, 0.638], ["O", 0.9352, 0.0135, 0.6681], ["O", 0.0998, 0.3561, 0.2283], ["Sn", 0.9787, 0.0133, 0.3714], ["O", 0.7319, 0.9209, 0.2649], ["Sn", 0.3379, 0.224, 0.323], ["Sn", 0.0915, 0.9377, 0.2487], ["O", 0.6761, 0.0898, 0.5733], ["O", 0.0243, 0.742, 0.2386], ["Ga", 0.6022, 0.1699, 0.5276], ["Ga", 0.8024, 0.6302, 0.6565], ["Sn", 0.911, 0.8831, 0.7322], ["Sn", 0.0384, 0.9862, 0.6083], ["Ga", 0.0402, 0.6691, 0.5966], ["O", 0.489, 0.3791, 0.5084], ["Ga", 0.528, 0.9361, 0.7422], ["O", 0.9966, 0.2236, 0.5888], ["O", 0.7983, 0.9537, 0.7721], ["Ga", 0.3207, 0.8375, 0.2725], ["O", 0.6537, 0.3838, 0.7953], ["Ga", 0.5423, 0.108, 0.3327], ["Ga", 0.5741, 0.4256, 0.57], ["O", 0.5452, 0.5872, 0.7896], ["O", 0.3975, 0.9417, 0.7021], ["O", 0.7192, 0.0887, 0.3558], ["Sn", 0.6646, 0.7828, 0.8107], ["O", 0.5048, 0.7897, 0.7788], ["O", 0.9842, 0.1435, 0.4247], ["O", 0.1828, 0.7866, 0.7792], ["O", 0.6713, 0.3285, 0.5657], ["Sn", 0.1726, 0.8959, 0.3851], ["O", 0.6307, 0.2146, 0.6639], ["Sn", 0.0863, 0.3463, 0.4448], ["O", 0.2775, 0.6814, 0.239], ["O", 0.1945, 0.7962, 0.324], ["O", 0.4964, 0.3915, 0.3534], ["Sn", 0.1758, 0.8557, 0.7095], ["Ga", 0.6815, 0.5479, 0.7687], ["O", 0.9004, 0.968, 0.5565], ["O", 0.0206, 0.4698, 0.7999], ["Ga", 0.1202, 0.2463, 0.273], ["Ga", 0.3505, 0.4329, 0.6551], ["Ga", 0.4803, 0.752, 0.5571], ["Ga", 0.4021, 0.5865, 0.7516], ["O", 0.214, 0.469, 0.6308], ["O", 0.4974, 0.9424, 0.2961], ["O", 0.4566, 0.6289, 0.672], ["O", 0.0126, 0.8904, 0.3215], ["O", 0.9416, 0.6384, 0.4968], ["Ga", 0.6833, 0.4472, 0.3526], ["O", 0.7517, 0.9922, 0.4806], ["Ga", 0.1428, 0.5196, 0.2525], ["O", 0.1314, 0.3946, 0.8954], ["O", 0.1565, 0.713, 0.6546], ["Sn", 0.3849, 0.4637, 0.4886], ["O", 0.4082, 0.5729, 0.551], ["Sn", 0.4506, 0.9508, 0.4462], ["O", 0.9384, 0.7815, 0.5983], ["O", 0.2852, 0.962, 0.2353], ["Ga", 0.8494, 0.0986, 0.5421], ["Ga", 0.2842, 0.6551, 0.6531], ["Sn", 0.8693, 0.6936, 0.4385], ["O", 0.0037, 0.685, 0.387], ["O", 0.9902, 0.2233, 0.7458], ["O", 0.8784, 0.5337, 0.6257], ["O", 0.9642, 0.9866, 0.2161], ["O", 0.4481, 0.1608, 0.2884], ["O", 0.7107, 0.5355, 0.4132], ["O", 0.2669, 0.5428, 0.8131], ["O", 0.8998, 0.3186, 0.6638], ["O", 0.1989, 0.2489, 0.8147], ["O", 0.2009, 0.0922, 0.3731], ["O", 0.1738, 0.8003, 0.5496], ["O", 0.3953, 0.1943, 0.7149], ["O", 0.1119, 0.9985, 0.7514], ["Sn", 0.9987, 0.2208, 0.6674], ["Sn", 0.9789, 0.6567, 0.309], ["O", 0.534, 0.8663, 0.3999], ["O", 0.7668, 0.8733, 0.381], ["O", 0.0053, 0.4865, 0.298], ["O", 0.085, 0.5462, 0.5566], ["O", 0.6271, 0.938, 0.6812], ["Sn", 0.8648, 0.279, 0.3216], ["Sn", 0.6208, 0.8748, 0.3289], ["O", 0.2654, 0.6159, 0.7235], ["O", 0.8063, 0.7289, 0.791], ["Ga", 0.2823, 0.9828, 0.5527], ["O", 0.1866, 0.9842, 0.6544], ["O", 0.1703, 0.5472, 0.4473], ["Sn", 0.4167, 0.5147, 0.3646], ["O", 0.2423, 0.8307, 0.4456], ["O", 0.2041, 0.1455, 0.2608], ["O", 0.9283, 0.3309, 0.3956], ["O", 0.4327, 0.3485, 0.6213], ["Sn", 0.1213, 0.6591, 0.4884], ["O", 0.6473, 0.1138, 0.7636], ["O", 0.8843, 0.1988, 0.841], ["O", 0.0099, 0.8959, 0.4264], ["O", 0.6855, 0.5962, 0.5951], ["O", 0.2781, 0.3673, 0.313], ["Ga", 0.1729, 0.627, 0.7787], ["O", 0.6311, 0.1432, 0.4576], ["O", 0.3411, 0.4103, 0.7274], ["O", 0.7487, 0.7384, 0.4876], ["O", 0.279, 0.388, 0.4188], ["Ga", 0.8156, 0.1275, 0.7787], ["O", 0.7842, 0.5574, 0.301], ["O", 0.4053, 0.0299, 0.3845], ["O", 0.5007, 0.6104, 0.434], ["Sn", 0.5985, 0.2754, 0.7314], ["Sn", 0.0766, 0.322, 0.8238], ["Sn", 0.6387, 0.8083, 0.4487], ["O", 0.7431, 0.7482, 0.6888], ["Sn", 0.7983, 0.1471, 0.4314], ["Ga", 0.7816, 0.768, 0.5588], ["O", 0.6919, 0.2894, 0.3406], ["H", 0.356, 0.0528, 0.2512], ["H", 0.7499, 0.0113, 0.2556], ["H", 0.8897, 0.2494, 0.2294], ["H", 0.8782, 0.9455, 0.2356], ["H", 0.7433, 0.8574, 0.9005], ["H", 0.0488, 0.3737, 0.9129], ["H", 0.9275, 0.4468, 0.7958], ["H", 0.2898, 0.555, 0.8496]]}, "structure_after_r2scan": {"lattice_angstrom": [[11.424, 0.0, 0.0], [-5.712, 9.894, 0.0], [0.0, 0.0, 25.801]], "sites_fractional": [["W", 0.1032, 0.6472, 0.0669], ["Se", 0.7705, 0.3112, 0.0024], ["Se", 0.7699, 0.3125, 0.132], ["W", 0.2735, 0.9781, 0.0674], ["Se", 0.9362, 0.6453, 0.0018], ["Se", 0.9354, 0.6426, 0.132], ["W", 0.1045, 0.1466, 0.0685], ["Se", 0.7711, 0.812, 0.0031], ["Se", 0.7695, 0.8106, 0.1322], ["W", 0.2713, 0.4786, 0.0678], ["Se", 0.9383, 0.1456, 0.003], ["Se", 0.9362, 0.1465, 0.1319], ["W", 0.4373, 0.8107, 0.0672], ["Se", 0.1039, 0.4797, 0.0038], ["Se", 0.1039, 0.4816, 0.1313], ["W", 0.4366, 0.311, 0.0674], ["Se", 0.1046, 0.9789, 0.0039], ["Se", 0.1063, 0.9764, 0.1314], ["W", 0.6031, 0.6449, 0.0672], ["Se", 0.2698, 0.3113, 0.0029], ["Se", 0.2721, 0.3133, 0.1328], ["W", 0.7707, 0.9786, 0.0677], ["Se", 0.4365, 0.644, 0.0023], ["Se", 0.4377, 0.6451, 0.1326], ["W", 0.6039, 0.1451, 0.0674], ["Se", 0.2717, 0.8122, 0.0021], ["Se", 0.2709, 0.8102, 0.1318], ["W", 0.7702, 0.4783, 0.0668], ["Se", 0.4379, 0.1452, 0.0024], ["Se", 0.4384, 0.1456, 0.1323], ["W", 0.9361, 0.8095, 0.0677], ["Se", 0.6027, 0.4779, 0.0024], ["Se", 0.6039, 0.4783, 0.1319], ["W", 0.9367, 0.3122, 0.0676], ["Se", 0.6043, 0.9782, 0.0027], ["Se", 0.6034, 0.978, 0.1324], ["O", 0.2002, 0.3626, 0.5105], ["O", 0.819, 0.2097, 0.2523], ["O", 0.5256, 0.6998, 0.3206], ["O", 0.2245, 0.0992, 0.5678], ["Ga", 0.7965, 0.3494, 0.6228], ["O", 0.4998, 0.832, 0.4929], ["O", 0.1999, 0.2286, 0.6647], ["Sn", 0.2441, 0.2118, 0.7428], ["O", 0.4241, 0.8114, 0.6089], ["O", 0.7009, 0.4881, 0.7017], ["Ga", 0.6364, 0.7854, 0.6537], ["O", 0.4315, 0.0814, 0.6023], ["O", 0.4342, 0.0549, 0.5058], ["Ga", 0.1299, 0.4111, 0.5654], ["O", 0.6649, 0.8165, 0.5837], ["Sn", 0.5459, 0.0154, 0.6339], ["O", 0.9232, 0.2622, 0.4977], ["O", 0.9807, 0.7596, 0.7013], ["O", 0.9941, 0.1675, 0.3198], ["O", 0.6549, 0.8173, 0.882], ["Ga", 0.3477, 0.1684, 0.6368], ["O", 0.9492, 0.0179, 0.6668], ["O", 0.1004, 0.3431, 0.2249], ["Sn", 0.9983, 0.028, 0.3714], ["O", 0.7307, 0.9337, 0.26], ["Sn", 0.3289, 0.2504, 0.3156], ["Sn", 0.1049, 0.9405, 0.2468], ["O", 0.6893, 0.0965, 0.5729], ["O", 0.0339, 0.7451, 0.239], ["Ga", 0.6153, 0.1755, 0.5265], ["Ga", 0.817, 0.6353, 0.6548], ["Sn", 0.9246, 0.8877, 0.731], ["Sn", 0.0521, 0.9898, 0.6073], ["Ga", 0.0544, 0.6727, 0.5956], ["O", 0.5046, 0.3886, 0.5059], ["Ga", 0.5469, 0.9441, 0.7407], ["O", 0.0126, 0.2297, 0.5876], ["O", 0.8141, 0.9594, 0.7714], ["Ga", 0.3351, 0.8329, 0.2727], ["O", 0.6593, 0.3858, 0.7943], ["Ga", 0.5326, 0.121, 0.3296], ["Ga", 0.5876, 0.4321, 0.568], ["O", 0.5603, 0.593, 0.7868], ["O", 0.4138, 0.9483, 0.7013], ["O", 0.7459, 0.0993, 0.3578], ["Sn", 0.679, 0.7876, 0.8099], ["O", 0.5227, 0.7966, 0.776], ["O", 0.0006, 0.155, 0.4257], ["O", 0.1965, 0.7914, 0.7776], ["O", 0.6831, 0.3338, 0.5645], ["Sn", 0.1856, 0.9075, 0.3812], ["O", 0.6418, 0.2202, 0.6626], ["Sn", 0.1019, 0.3563, 0.4429], ["O", 0.2879, 0.6678, 0.2469], ["O", 0.2111, 0.7965, 0.325], ["O", 0.5021, 0.41, 0.3445], ["Sn", 0.1901, 0.8604, 0.7081], ["Ga", 0.6951, 0.5526, 0.7675], ["O", 0.9147, 0.9731, 0.5557], ["O", 0.0391, 0.4715, 0.7944], ["Ga", 0.0541, 0.1815, 0.2525], ["Ga", 0.3646, 0.4391, 0.6525], ["Ga", 0.4937, 0.7577, 0.5552], ["Ga", 0.4182, 0.5929, 0.7491], ["O", 0.2272, 0.4748, 0.6285], ["O", 0.5089, 0.959, 0.2977], ["O", 0.4716, 0.6342, 0.6698], ["O", 0.0386, 0.9067, 0.3215], ["O", 0.9493, 0.6433, 0.4926], ["Ga", 0.6877, 0.451, 0.3478], ["O", 0.7674, 0.0002, 0.4808], ["Ga", 0.1876, 0.493, 0.2658], ["O", 0.1631, 0.4131, 0.8936], ["O", 0.1709, 0.7179, 0.6532], ["Sn", 0.3983, 0.4708, 0.486], ["O", 0.4227, 0.5785, 0.5492], ["Sn", 0.4602, 0.9579, 0.4447], ["O", 0.9528, 0.7856, 0.5968], ["O", 0.2971, 0.9603, 0.2369], ["Ga", 0.864, 0.1044, 0.5417], ["Ga", 0.2989, 0.6605, 0.6514], ["Sn", 0.8803, 0.7012, 0.4336], ["O", 0.0153, 0.6909, 0.3845], ["O", 0.0104, 0.2264, 0.7435], ["O", 0.8928, 0.5371, 0.6251], ["O", 0.9627, 0.9993, 0.2265], ["O", 0.4392, 0.1751, 0.288], ["O", 0.7169, 0.5498, 0.4064], ["O", 0.2892, 0.5538, 0.8113], ["O", 0.9064, 0.3147, 0.6627], ["O", 0.2169, 0.2566, 0.8131], ["O", 0.2144, 0.1158, 0.3706], ["O", 0.1846, 0.8056, 0.548], ["O", 0.4077, 0.2, 0.7137], ["O", 0.1253, 0.0047, 0.7499], ["Sn", 0.0133, 0.2252, 0.6656], ["Sn", 0.0049, 0.6485, 0.3072], ["O", 0.5495, 0.8796, 0.3998], ["O", 0.7848, 0.8847, 0.3804], ["O", 0.0316, 0.4802, 0.3019], ["O", 0.0961, 0.552, 0.5544], ["O", 0.6423, 0.9435, 0.6789], ["Sn", 0.8761, 0.2861, 0.3232], ["Sn", 0.6411, 0.8986, 0.3291], ["O", 0.2817, 0.6241, 0.7218], ["O", 0.8205, 0.7334, 0.7897], ["Ga", 0.2949, 0.9876, 0.5516], ["O", 0.2014, 0.9885, 0.6531], ["O", 0.185, 0.5564, 0.4472], ["Sn", 0.4327, 0.5386, 0.3623], ["O", 0.2523, 0.838, 0.4437], ["O", 0.2035, 0.1535, 0.2552], ["O", 0.9396, 0.3417, 0.3977], ["O", 0.4474, 0.3545, 0.6195], ["Sn", 0.1304, 0.6676, 0.4857], ["O", 0.6676, 0.1222, 0.7613], ["O", 0.9043, 0.2076, 0.839], ["O", 0.0272, 0.9056, 0.4249], ["O", 0.7009, 0.6018, 0.5933], ["O", 0.2859, 0.4204, 0.309], ["Ga", 0.1918, 0.6342, 0.778], ["O", 0.6436, 0.1494, 0.4569], ["O", 0.3526, 0.4159, 0.7247], ["O", 0.7632, 0.7458, 0.4854], ["O", 0.2939, 0.4006, 0.4161], ["Ga", 0.8357, 0.1353, 0.7769], ["O", 0.8094, 0.5452, 0.2982], ["O", 0.4075, 0.0356, 0.3844], ["O", 0.5126, 0.6235, 0.4333], ["Sn", 0.611, 0.2808, 0.7301], ["Sn", 0.0971, 0.3309, 0.8251], ["Sn", 0.6547, 0.8192, 0.4472], ["O", 0.7581, 0.7539, 0.6868], ["Sn", 0.8138, 0.1568, 0.4327], ["Ga", 0.7965, 0.7728, 0.5565], ["O", 0.6921, 0.2877, 0.3412], ["H", 0.3637, 0.0539, 0.2513], ["H", 0.7448, 0.0226, 0.2502], ["H", 0.8778, 0.2763, 0.2271], ["H", 0.8662, 0.9519, 0.2408], ["H", 0.7261, 0.8271, 0.905], ["H", 0.0893, 0.3891, 0.9173], ["H", 0.9523, 0.4585, 0.8049], ["H", 0.3154, 0.5671, 0.8475]]}, "definitions": "The barrier for holes is the channel's valence edge less the insulator's, and that for electrons is the insulator's conduction edge less the channel's. By our own rule, the glass's valence edge passes over one filled level for every 20 anions, which in oxides usually puts it 0.2 to 0.7 eV under the highest, and with nitrogen can put it further. Its conduction edge passes over up to as many empty levels that are spread over fewer than ten atoms.", "run_times": ["r²SCAN and HSE06 on the channel in our DFT code, 2 runs (3 to 12 atoms): 24 to 45 s each on 16 vCPUs (AMD EPYC, Intel Xeon).", "melt, quench and vibrations of the glass with PET-MAD, 6 runs (121 atoms): 1,995 to 3,324 s each on 4 vCPUs (AMD EPYC).", "r²SCAN relaxation of the glass in our DFT code, 6 runs (121 atoms): 168 to 764 s each on 16 vCPUs (AMD EPYC, Intel Xeon).", "levels of the glass in our DFT code, once with HSE06 and twice with dielectric-dependent PBE0, 6 runs (121 atoms): 390 to 684 s each on 16 vCPUs (AMD EPYC, Intel Xeon).", "melt and quench of the film with PET-MAD, 16 runs (144 atoms): 1,866 to 4,532 s each on 4 vCPUs (AMD EPYC).", "relaxation of the sheet on the film with PET-MAD and D3, 16 runs (180 atoms): 443 to 1,261 s each on 4 vCPUs (AMD EPYC).", "r²SCAN+rVV10 relaxation of the stack in our DFT code, 16 runs (180 atoms): 93 to 167 s each on 16 vCPUs (AMD EPYC, Intel Xeon)."]}